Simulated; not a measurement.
{"formula": "CaLa3Co", "space_group": "C2/m", "property": "Bader charges", "method": {"name": "r²SCAN, with Bader's analysis of the density", "program": "our DFT code", "known_error": "In our tests on over 100 crystals, our DFT code's and VASP's mean charges of an element differed by 0.01 e in the median, and by about 0.3 e at most, in perchlorates, where our DFT code's match a calculation with all the electrons."}, "notes": ["Sites are numbered by element in the order of the structure's list, and are given only where an element's atoms differ by 0.05 e or more.", "A Bader charge is not an oxidation state: in a salt it's usually smaller, and in an alloy it also counts how the atoms share the space.", "Our own script averages the atoms' charges, and gives any maximum of the density on a bond between two like atoms of a non-metal or metalloid to those atoms.", "Electrons between the atoms, as in an electride, count as an atom's unless the density has a maximum there.", "The remaining notes are on the crystal's structure and ground state.", "r²SCAN puts the magnetic metals Cr, Fe and Co too low in energy beside many of their compounds, so one that has been made can seem unstable, most of all where that element is among its competing phases."], "caution": "The crystal's structure or ground state is in some doubt; see the notes after the results.", "structure": {"cell": {"a": 12.487, "b": 5.968, "c": 10.622, "beta": 116.22}, "sites": [["Ca", "4i", 0.121, 0, 0.4325], ["La", "4i", 0.151, 0, 0.9551], ["La", "4i", 0.3823, 0, 0.3299], ["La", "4i", 0.3941, 0, 0.8192], ["Co", "4i", 0.3884, 0, 0.0908]], "relaxed_in": "r²SCAN", "starting_structure": "a calculated one from the Alexandria database"}, "values": {"mean_charges_e": {"Ca": 0.72, "La": 0.33, "Co": -1.69}, "charges_of_unlike_sites_e": {"La1": 0.91, "La2": -0.41, "La3": 0.48}, "mean_basin_volumes_Å3": {"Ca": 28.4, "La": 40.8, "Co": 26.9}}, "ground_state": {"method": "r²SCAN", "program": "our DFT code", "energy_above_hull_meV_per_atom": 83, "magnetic_order": "ferromagnetic"}, "notes_on_the_results": {"notes": ["The remaining notes are on the crystal's structure and ground state.", "DFT often gives a metal weak moments that the real one lacks, so this one's may not be real."]}, "run_times": {"this_property": ["Our DFT code, r²SCAN single point with Bader charges (10 atoms, 288 k-points, spin-polarised): 86 s on 16 vCPUs (AMD EPYC)."]}}